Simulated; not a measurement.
{"formula": "HfZr2Co4As4", "space_group": "Pm", "property": "magnetic ground state among collinear orders", "method": {"name": "r²SCAN", "program": "dft", "known_error": "On metals of V to Ni other than oxides and halides in our tests, it told rightly whether a magnet has a net moment or is an antiferromagnet in 82 of 96, made strong magnets' net moments 14% too large on average, and gave moments to 13 of 22 that have no magnetic order. Its competing phases and elements may have used any of our builds. Put on one zero, their energies agreed within 0.13 meV per atom in nine of ten, but about one magnetic run in fifty ended in another state."}, "notes": ["The moments are spins alone, and a site's is that within a sphere whose radius is about 0.4 of its atom's shortest bond.", "A label such as Zr1 counts that element's sites, in the structure's order.", "The values with spin–orbit coupling rest on a further run, with no atom moved and the spins started along c. All the others leave it out.", "r²SCAN puts the magnetic metals Cr, Fe and Co too low in energy beside many of their compounds, so one that has been made can seem unstable, most of all where that element is among its competing phases.", "Plain r²SCAN's moments in the antiferromagnetic metals that we tested were about right where the measured ones are large, but 1 to 2 μB too high where those are about 2 μB or less. Plain r²SCAN also gives moments, small or large, to many metals that have no magnetic order."], "caution": "Some of these results are doubtful; see the notes after them.", "structure": {"cell": {"a": 6.383, "b": 3.866, "c": 7.099, "beta": 92.22}, "sites": [["Hf", "1a", 0, 0, 0], ["Zr", "1a", 0.4911, 0, 0.8569], ["Zr", "1b", 0.5288, 0.5, 0.4737], ["Co", "1a", 0.3941, 0, 0.2251], ["Co", "1a", 0.8787, 0, 0.6258], ["Co", "1b", 0.1613, 0.5, 0.7186], ["Co", "1b", 0.6671, 0.5, 0.1121], ["As", "1a", 0.2289, 0, 0.5303], ["As", "1a", 0.7668, 0, 0.2998], ["As", "1b", 0.286, 0.5, 0.0699], ["As", "1b", 0.7873, 0.5, 0.7921]], "relaxed_in": "r²SCAN", "starting_structure": "a calculated one from the Open Quantum Materials Database"}, "values": {"magnetic_order": "antiferromagnetic", "kind_of_order_is_decided_in_this_method": false, "net_moment_μB_per_formula_unit": 0.0, "site_moments_μB": {"Hf": [0.05, -0.05], "Zr1": [0.07, -0.07], "Co1": [0.84, -0.84], "Co2": [0.96, -0.96], "Co3": [1.45, -1.45], "Co4": [1.05, -1.05], "As2": [0.03, -0.03]}, "with_spin_orbit": {"sizes_of_spin_moments_μB": {"Co": {"from": 0.83, "to": 1.45}}}, "without_it_on_the_same_k_points": {"sizes_of_spin_moments_μB": {"Co": {"from": 0.84, "to": 1.45}}}, "list_of_orders": [{"order": "the ground state's order (spins opposed in all of the Co1–Co2 pairs at 4.12 Å, none of the Co3–Co4 pairs at 4.18 Å and none of the Co2–Co4 pairs at 4.21 Å)", "energy_meV_per_magnetic_atom": -1.0}, {"order": "parallel spins", "energy_meV_per_magnetic_atom": 0}, {"order": "spins opposed in all of the Co1–Co2 pairs at 4.12 Å, none of the Co3–Co4 pairs at 4.18 Å and all of the Co2–Co4 pairs at 4.21 Å", "energy_meV_per_magnetic_atom": 9.5}]}, "ground_state": {"method": "r²SCAN", "program": "dft", "energy_above_hull_meV_per_atom": 81}, "notes_on_the_results": {"notes": ["By their coarse meshes of k-points, the list's energies can be several meV off.", "The magnetic order is undecided, since the lowest states are too close to rank with confidence. One of them has a net moment of 3.7 μB per formula unit, and the values are for another. Spins are parallel out to 3.87 Å, and opposed in all of the Co1–Co2 pairs at 4.12 Å and in none of the Co3–Co4 pairs at 4.19 Å.", "This is the lowest state found from 33 collinear starts. The list's distances and energies, per Co, are from rougher runs with fewer k-points, on the structure relaxed from parallel spins. With the two compared states relaxed and with the full k-points, this state lies 2.9 meV per Co below parallel spins. The list leaves out further states, from +9.7 up."]}}